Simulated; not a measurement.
{"film": "amorphous In–Ga–Zn oxide (In:Ga:Zn = 1:3:2)", "defect": "one added H", "method": "Plane-wave PAW DFT in VASP 6.6.1, with the potentials In_d, Ga_d_GW, Zn, O and H, at 450 eV, in a periodic amorphous cell of about 72 metal atoms, made self-consistent at the one k-point (¼, ¼, ¼). Each run begins with a rough one in PBEsol, which in a charged cell gives a BRMIX warning, as it starts from neutral atoms. Every run is a single point at a structure that r²SCAN relaxed in our DFT code, in a cell that a learned potential had quenched. A defect's structure is a minimum from a search about one site. It needn't be the lowest there, nor its charge the stable one. The cell has one defect for about 100 O, and a uniform background cancels any charge. Its O are matched to the perfect film's by the least movement, which also names any vacant site, and a distance from the defect is from the nearest of that site and its H. r²SCAN and LAK are meta-GGAs, and HSE06 is a screened hybrid. A shift is a core electron's binding energy, as XPS sees it, less its element's mean in the perfect cell. An initial-state shift has no hole, and is that of the depth of r²SCAN's 1s level, for the metals too. A shift with the hole comes from the cost in total energy of taking an electron from one atom's O 1s, In 3d, Ga 2p or Zn 2p shell and out of the cell, while the valence electrons relax, without spin, and the atoms and the other core electrons are held. That cost less the 1s level's depth is set against its mean over eight O, or two atoms of that metal, drawn at random from the perfect cell, and the difference is added to the initial-state shift. A defect's cell is aligned with the perfect one on the levels of the half of the atoms that lie furthest from the defect. The atoms described are any hydroxyl's O, the nearest metal to any H on metal and, where electrons are trapped, the nearby metal or pair of metals whose spheres gain most s electrons in r²SCAN. Beside an H, those must also match the metals that hold the electrons in our DFT code. If that leaves no O or no metal, the most changed one is added, which is that within 4 Å whose 1s level the defect moves most, up or down. In, Ga and Zn count as bonded to O within 2.65, 2.35 and 2.5 Å, and to H within 2.45, 2.2 and 2.25, and H to O within 1.3.", "film's_making": "The film is modelled by 8 cubic, periodic and stoichiometric cells of 168 atoms, with no surface and no hydrogen of their own. A learned potential cooled each from a melt, at 10 K/ps from 1,900 to 700 K, at no pressure. r²SCAN relaxed the cells to zero pressure, though a cube keeps a shear stress of about 1 GPa, and aged them: it put a vacancy (neutral, and +2) or a proton at each O, or a hydride beside each metal atom, relaxed, undid that and relaxed again, and kept any form that was over 0.04 eV lower with no O–O or metal–metal bond. A wider search can still find lower ones. A sputtered or ALD film isn't made so, and its structure may differ.", "known_errors": "An initial-state shift can have the wrong sign beside a defect: in our first 450 or so defects, r²SCAN's hole added 0.4 to 1.0 eV at a hydroxyl, and took 0.3 to 1.0 eV from a metal with trapped electrons, 0.2 ± 0.1 from a hydride's metal and 0.1 ± 0.2 from an O beside a vacancy. Beside a charged defect that was alone, with no free carriers, the shifts would be roughly 0.2 eV higher for each positive charge and lower for each negative one, which can be 100% of them, and that isn't added. The few drawn atoms leave the zero of the shifts with a hole unsure by about 0.04 eV, or 8% of a shift of 0.5 eV. In five defects' cells, a cutoff of 600 eV or four k-points moved r²SCAN's shifts by at most 0.01 eV, or 2% of their mean size. Between gases, such shifts were within about 5% of those of PySCF with all electrons, though each metal had only two or three gases. No larger cell was tried, and no second code has repeated a film.", "lab_check": "Against hydroxyls' measured O 1s shifts in eight crystalline hydroxides and oxyhydroxides, r²SCAN's were 14% (0.16 eV) off on average, mostly too small, which passes our bar of 25%. LAK's and HSE06's were 12% off. In amorphous InGaZnO₄, ZnGa₂O₄ and ZnAl₂O₄, seven separations of O 1s from a metal's line, less the same in that metal's own oxide, were 92% (0.23 eV) off in r²SCAN, which misses that bar, though the sources themselves scatter by 0.1 to 0.3 eV. The shifts of metal–metal bonds in GaSe and InSe had the right sign and were 33% too small, but are too few for a test. No shift at a vacancy or a hydride was checked.", "series": "XPS shifts: added H atoms in amorphous In–Ga–Zn oxide (In:Ga:Zn = 1:3:2)", "cell": {"name": "cell 3, site 119", "atoms_with_no_defect": "In12 Ga36 Zn24 O96", "side_Å": 12.78, "film's_density_g/cm³": 5.48}, "charge": "−1", "hydrogen_is": "a hydroxyl", "atoms_within_4_Å_of_the_defect_or_described_below,_by_their_numbers_in_this_cell,_xyz_in_Å": "H 168: 0.00 0.00 0.00; O 146: -0.86 0.48 -0.12; O 138: 1.12 -1.29 0.00; Ga 29: -1.54 0.83 1.55; Zn 57: -1.11 0.56 -2.25; O 103: 0.51 1.63 -1.95; O 85: -0.22 0.31 2.70; Ga 44: 1.18 -1.70 -1.78; Zn 50: 0.25 -1.63 2.40; O 133: -2.58 -0.92 1.46; O 128: -0.15 -1.11 -2.90; Zn 60: -0.03 3.11 -0.95; In 7: -3.09 -0.80 -0.73; Ga 30: 2.77 -1.65 0.79; O 88: -1.14 3.05 0.76; O 143: -0.42 -3.35 1.43; O 167: 2.20 -1.79 2.54; Ga 46: -0.49 -3.79 -0.40; O 87: 2.64 1.81 2.17; O 119: -2.03 -3.09 -1.15; Ga 18: 1.84 1.54 -3.15", "about_this_form": ["A wider search in r²SCAN has since found a lower form at this site and charge.", "Its H is bonded as at charge +1, and metals nearby trap the two further electrons. Except in Ga-rich films with no In, such forms nearly always lie over their site's form at +1 in HSE06, even with the Fermi level at the conduction edge."], "atoms": [{"line": "O 1s of atom 146", "is": "a hydroxyl's O", "neighbours_(and_how_many_O_each_metal_has)": "Ga at 1.84 Å (4 O), Zn at 2.15 Å (4 O), In at 2.64 Å (5 O); H at 0.994 Å", "from_the_defect_Å": 0.99, "in_the_perfect_film": "Ga at 1.87 Å (5 O), Zn at 1.96 Å (4 O), In at 2.10 Å (6 O)", "moved_from_there_Å": 1.21, "initial-state_shift_in_r²SCAN_eV": -0.03, "of_which_the_change_from_the_perfect_film_eV": 0.04, "shift_with_the_hole_eV": {"r²SCAN": 0.43, "LAK": 0.49, "HSE06": 0.4}}, {"line": "In 3d of atom 7", "is": "a metal with a share of the trapped electrons", "neighbours": "O at 2.25, 2.30, 2.35, 2.56 and 2.64 Å; nearest metal Zn at 2.84 Å", "from_the_defect_Å": 3.27, "in_the_perfect_film": "O at 2.10, 2.14, 2.15, 2.22, 2.24 and 2.40 Å; nearest metal Ga at 3.07 Å", "moved_from_there_Å": 0.35, "s_electrons_gained_in_r²SCAN": 0.29, "initial-state_shift_in_r²SCAN_eV": 0.25, "of_which_the_change_from_the_perfect_film_eV": 0.2, "shift_with_the_hole_eV": {"r²SCAN": -0.5, "LAK": -0.44, "HSE06": -0.55}}], "other_atoms_within_4_Å": {"columns": "the atom (and its neighbours), its distance from the defect in Å, its initial-state shift in r²SCAN, and the change in that from the perfect film, in eV", "rows": ["O 138 (Ga2) 1.70 -0.27 0.16", "Ga 29 (4 O, was 5 O) 2.34 0.18 0.09", "Zn 57 (4 O) 2.57 0.19 0.30", "O 103 (GaZn2) 2.59 -0.64 -0.38", "O 85 (InGaZn) 2.73 -0.15 0.12", "Ga 44 (4 O) 2.73 0.05 0.11", "Zn 50 (4 O) 2.92 0.06 0.35", "O 133 (InGa2Zn) 3.11 0.26 0.17", "O 128 (GaZn3, was GaZn2) 3.11 0.57 0.29", "Zn 60 (4 O) 3.25 0.16 -0.07", "Ga 30 (4 O) 3.32 -0.12 -0.20", "O 88 (Ga2Zn, was Ga3Zn) 3.34 0.45 -0.33", "O 143 (InGaZn2) 3.67 0.66 0.20", "O 167 (Ga2Zn) 3.80 0.08 0.06", "Ga 46 (4 O) 3.84 0.22 0.04", "O 87 (InGaZn) 3.87 -0.91 -0.07", "O 119 (InGa2Zn, was InGaZn) 3.87 0.30 0.25", "Ga 18 (4 O) 3.96 -0.39 -0.34"]}, "initial-state_shifts_in_r²SCAN_of_the_cell's_95_O_other_than_a_hydroxyl's": {"mean_change_from_the_perfect_film_of_the_10_within_4_Å_eV": 0.05, "greatest_eV": {"here": 0.84, "at_the_same_sites_in_the_perfect_film": 0.83}, "number_over_+0.8_eV": {"here": 1, "at_the_same_sites_in_the_perfect_film": 1}}, "rough_addition_to_the_shifts_beside_the_defect_if_it_were_alone,_with_no_background_or_free_carriers,_as_a_point_charge_in_the_film's_calculated_static_permittivity_eV": -0.23, "mean_seconds_for_one_hole_on_16_vCPUs,_with_the_last_two_starting_from_r²SCAN's_orbitals": {"the start in PBEsol": 270, "r²SCAN": 530, "LAK": 655, "HSE06": 3638}, "run_times": ["r²SCAN ground state, with core levels and field gradients, in VASP, 2 runs (168 to 169 atoms): 753 to 757 s each on 16 vCPUs (AMD EPYC).", "single points with a core hole in r²SCAN, then LAK, then HSE06, in VASP, 2 runs (169 atoms): 4,321 to 5,868 s each on 16 vCPUs (AMD EPYC).", "LAK ground state, with core levels and field gradients, in VASP (169 atoms): 578 s on 16 vCPUs (Intel Xeon).", "HSE06 ground state, with core levels and field gradients, in VASP (169 atoms): 3,226 s on 16 vCPUs (Intel Xeon)."]}